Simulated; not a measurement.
{"formula": "LaNi3Cu", "space_group": "Imma", "property": "magnetic ground state among collinear orders", "method": {"name": "r²SCAN", "program": "dft", "known_error": "On metals of V to Ni other than oxides and halides in our tests, it told rightly whether a magnet has a net moment or is an antiferromagnet in 82 of 96, made strong magnets' net moments 14% too large on average, and gave moments to 13 of 22 that have no magnetic order. Its competing phases and elements may have used any of our builds. Put on one zero, their energies agreed within 0.13 meV per atom in nine of ten, but about one magnetic run in fifty ended in another state."}, "notes": ["The moments are spins alone, and a site's is that within a sphere whose radius is about 0.4 of its atom's shortest bond.", "A label such as Ni1 counts that element's sites, in the structure's order.", "Moments that are too large can reverse the polarisation's sign, as they do in iron.", "In our tests r²SCAN made most magnetic metals' net moments too large, a few by over half. A weak moment can be several times too large, and even a large one may not be real."], "caution": "Some of these results are doubtful; see the notes after them.", "structure": {"cell": {"a": 4.747, "b": 8.208, "c": 8.25}, "sites": [["La", "4e", 0, 0.25, 0.452], ["Ni", "4e", 0, 0.25, 0.8211], ["Ni", "8g", 0.25, 0.5128, 0.25], ["Cu", "4a", 0, 0, 0]], "relaxed_in": "r²SCAN", "starting_structure": "a calculated one from the Alexandria database"}, "values": {"magnetic_order": "ferromagnetic", "kind_of_order_is_decided_in_this_method": false, "net_moment_μB_per_formula_unit": 0.25, "magnetisation_T": 0.036, "site_moments_μB": {"Ni1": 0.11, "Ni2": 0.12}, "spin_polarisation_at_fermi_level_percent": -27, "list_of_orders": [{"order": "parallel spins", "energy_meV_per_magnetic_atom": 0}, {"order": "spins opposed in all of the Ni1–Ni1 pairs at 5.06 Å", "energy_meV_per_magnetic_atom": 0.3}, {"order": "no moments", "energy_meV_per_magnetic_atom": 1.6}]}, "ground_state": {"method": "r²SCAN", "program": "dft", "energy_above_hull_meV_per_atom": 65}, "notes_on_the_results": {"notes": ["By their coarse meshes of k-points, the list's energies can be several meV off.", "The polarisation is averaged over about 0.1 eV, and is negative since it favours the minority spin.", "The magnetic order is undecided, since the lowest states are too close to rank with confidence. The values are for one of them. DFT often gives a metal weak moments that the real one lacks, so this one's may not be real.", "No state is clearly lower than this one, of those found from nine collinear starts. The list's distances and energies, per Ni, are from rougher runs with fewer k-points, on the structure relaxed from parallel spins. With the full k-points, and relaxed only where that promised a gain, the best other state lies 0.3 meV per Ni lower. That is so slight that parallel spins are shown by convention. One rougher run, whose opposed spins are slight within the atomic spheres, ended 0.3 meV per Ni above parallel spins, and isn't counted among the other states."]}}